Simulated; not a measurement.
{"formula": "KMnCl3", "space_group": "Pnma", "property": "effective masses", "method": {"name": "r²SCAN+U without spin–orbit coupling or phonons, as the bare bands' conductivity masses, averaged over each edge's carriers at 300 K", "program": "The DFT code and BoltzTraP2 26.3.1"}, "notes": ["A carrier's mass is the harmonic mean over directions.", "The distance to the next band is the least at one k-point, among the states within 0.1 eV of the edge.", "The moments are held in their order, which a real crystal may have lost at 300 K. Another order, even of nearly the same energy, can halve or double a heavy mass.", "These masses can depend strongly on the U, and with the same U two codes differed by a quarter in one of our tests. Real carriers in such a crystal may hop as small polarons, which are left out.", "Coordinates of k are in the reciprocal axes of the conventional cell.", "The remaining notes are on the crystal's structure and ground state.", "In our tests on five chlorides and bromides, the gap in r²SCAN with a U was up to 1.5 eV too narrow.", "r²SCAN+U can choose the wrong magnetic order, or give one to a crystal that really has none."], "caution": "Some of these results are doubtful; see the notes after them.", "structure": {"cell": {"a": 7.136, "b": 9.994, "c": 6.98}, "sites": [["K", "4c", 0.0546, 0.25, 0.4852], ["Mn", "4a", 0, 0, 0], ["Cl", "4c", 0.4917, 0.25, 0.5687], ["Cl", "8d", 0.2068, 0.5349, 0.7055]], "relaxed_in": "r²SCAN+U (U = 1.7 eV on Mn)", "starting_structure": "a calculated one from the Materials Project"}, "values": {"electron_mass_mₑ": 1.3, "electron_masses_by_direction_mₑ": {"along b": 1.3, "along c": 1.3, "along a": 1.3}, "electron_density_of_states_mass_mₑ": 2.2, "effective_density_of_conduction_states_at_300_K_per_cm3": 7.9e+19, "conduction_bottom_at": "zone-boundary point k = (0.5, 0, 0.5)", "distance_to_the_next_conduction_band_of_its_spin_eV": 0.0, "hole_mass_mₑ": 4.4, "hole_masses_by_direction_mₑ": {"along b": 3.7, "along a": 4.4, "along c": 5.4}, "hole_density_of_states_mass_mₑ": 6.7, "effective_density_of_valence_states_at_300_K_per_cm3": 4.4e+20, "valence_top_at": "zone-boundary point k = (0, 0.5, 0.5)", "distance_to_the_next_valence_band_of_its_spin_eV": 0.0}, "ground_state": {"method": "r²SCAN+U", "program": "dft", "energy_above_hull_meV_per_atom": 5, "magnetic_order": "antiferromagnetic"}, "notes_on_the_results": {"notes": ["Two bands of one spin meet at the conduction bottom.", "The remaining notes are on the crystal's structure and ground state.", "The crystal lies 5 meV per atom above another structure of this formula, one from the Materials Project in space group Pnma too but with its atoms arranged differently."], "on_the_method": {"known_error": "We have no test on magnets or on bands as narrow as its holes', whose masses depend strongly on the functional and the U, and whose real carriers often hop as small polarons."}}, "run_times": {"this_property": ["r²SCAN+U single point with band energies, 5 runs (20 atoms, 72 k-points, spin-polarised): from 34 s (bands at 40 k-points) to 1.9 min (bands at 320 k-points) on 16 vCPUs (AMD EPYC), summing to 7.3 min.", "BoltzTraP2, band interpolation and Boltzmann transport (20 atoms, 22 bands, 543 irreducible k-points): 11 s on 4 vCPUs (Intel Xeon).", "Together these used 1.9 vCPU-hours."]}}